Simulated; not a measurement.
{"material": "amorphous Ga₀.₅Si₀.₅O₁.₀₇N₀.₄₆ on InSb", "family": "amorphous insulators on silicon, germanium and other cubic channels", "design": {"channel": "InSb", "host": "Si", "guest": "Ga", "share": 0.5, "nitrogen": 0.3}, "what": "one periodic stack of amorphous Ga₀.₅Si₀.₅O₁.₀₇N₀.₄₆ and InSb(001), with two interfaces", "formula": "Ga43In48N43O98Sb40Si43", "method": "A stack is periodic, with two abrupt interfaces on InSb(001), and has no native oxide, interlayer, hydrogen or fixed charge. Both of the channel's faces end in In. The insulator has just enough extra anions to take the electrons of the faces' cut bonds. The insulator was melted and quenched between the faces by the learned potential PET-MAD, with every mass set to 25 u, under restraints that keep the channel whole, its back bonds free of anions, the anions apart and the film unpolarised. Then r²SCAN relaxed it for up to about eight steps at one k-point, with the channel's inner planes held, and lined up the two sides by the potentials at their atoms. The insulator's edges are medians over 6 cells of the glass alone, which PET-MAD quenched and r²SCAN relaxed. They are from PBE0 with 1/ε∞ of exact exchange, in one snapshot of PET-MAD's zero-point and 300 K vibrations. The channel's edges are HSE06's at r²SCAN's lattice, with the valence edge raised as spin–orbit coupling raises r²SCAN's. The code is our DFT code, but for the channel's lattice and spin–orbit shift and the glass's ε∞, which are VASP's.", "check_against_measurements": {"summary": "This method failed its check, against internal photoemission from one group on 12 channels and photoemission from seven groups on silicon. Between channels, a change in the insulator's conduction edge over the channel's valence edge was 0.68 eV off (root mean square), where 0.5 was allowed and predicting no change gives 0.70. A change of insulator was 0.69 eV off for electrons, against 0.64, and 0.87 for holes, against 0.92. Without silica, both were about twice as far off as predicting no change. Against internal photoemission, the conduction edges of insulators other than silica lay 0.5 eV too low on silicon, on average, and 0.5 eV too high on germanium. Barriers for holes were 0.7 eV too high on average, and Al₂O₃'s and HfO₂'s on silicon 0.9 to 2.3 eV too high. Nine of the alloy channels weren't compared, SiGe among them. The channel's gap, which the barrier for electrons subtracts, is unchecked, as are the density, the permittivity and the bonds.", "properties": {}}, "caveats": ["The potential feels no long-range field, and it sets where the ions near the interface end up, and so the interface's dipole. Melting eight pairs again in r²SCAN moved their mean barriers by up to 0.7 eV, and the standard errors leave that out.", "A stack has a gap if r²SCAN gives it over 0.3 eV at its one k-point. The others are averaged in, and the mean is unsound if they are the majority.", "By our own rule, a cell is partly crystallised if its cations' strongest Bragg peak is over half a perfect crystal's. Glassy ones have 0.15 to 0.4 of it, and some lie between.", "The hybrid's gaps of these glasses can miss those of real films by about 2 eV either way. Silica's is 9.9 eV against a measured 8.9 (Afanas'ev and Stesmans, 2000)."], "caution": "Some of these results are doubtful; see the notes after them.", "this_stack": {"electron_barrier_ev": 2.554, "hole_barrier_ev": 2.722, "r2scan_gap_at_one_k_point_ev": 0.466}, "mean_of_all_stacks": {"electron_barrier_ev": 2.907, "hole_barrier_ev": 2.369, "percent_with_a_gap": 80.0}, "partly_crystallised": false, "strongest_bragg_peak_of_the_cations": 0.125, "mean_atom_of_the_channel_faces": {"bonds_to_insulator_anions": 1.875, "bonds_to_insulator_cations": 0.25, "bonds_along_the_face": 0.0, "share_with_under_four_bonds": 0.188}, "largest_force_left_ev_angstrom": 0.166, "quench_ps": 13.8, "structure_from_learned_potential": {"lattice_angstrom": [[13.113, 0.0, 0.0], [0.0, 13.113, 0.0], [0.0, 0.0, 36.686]], "sites_fractional": [["In", 0.0183, 0.0501, 0.4451], ["In", 0.2652, 0.2311, 0.4414], ["In", 0.9579, 0.4746, 0.4393], ["In", 0.3001, 0.8188, 0.4448], ["In", 0.5126, 0.9669, 0.4526], ["In", 0.7767, 0.2913, 0.4367], ["In", 0.508, 0.5487, 0.4504], ["In", 0.7194, 0.7282, 0.4526], ["Sb", 0.136, 0.3824, 0.4067], ["Sb", 0.3988, 0.1118, 0.4007], ["Sb", 0.1248, 0.8887, 0.4059], ["Sb", 0.3698, 0.6445, 0.4035], ["Sb", 0.6152, 0.3979, 0.4033], ["Sb", 0.8901, 0.1467, 0.3956], ["Sb", 0.6452, 0.8764, 0.4023], ["Sb", 0.8672, 0.6352, 0.4019], ["In", 0.0199, 0.2668, 0.355], ["In", 0.2547, 0.0043, 0.358], ["In", 0.0058, 0.7547, 0.359], ["In", 0.2528, 0.5074, 0.3584], ["In", 0.5058, 0.256, 0.3585], ["In", 0.7603, 0.0107, 0.3572], ["In", 0.5071, 0.7572, 0.3582], ["In", 0.7504, 0.5028, 0.3569], ["Sb", 0.125, 0.125, 0.3128], ["Sb", 0.375, 0.375, 0.3128], ["Sb", 0.125, 0.625, 0.3128], ["Sb", 0.375, 0.875, 0.3128], ["Sb", 0.625, 0.125, 0.3128], ["Sb", 0.875, 0.375, 0.3128], ["Sb", 0.625, 0.625, 0.3128], ["Sb", 0.875, 0.875, 0.3128], ["In", 0.0, 0.0, 0.2681], ["In", 0.25, 0.25, 0.2681], ["In", 0.0, 0.5, 0.2681], ["In", 0.25, 0.75, 0.2681], ["In", 0.5, 0.0, 0.2681], ["In", 0.75, 0.25, 0.2681], ["In", 0.5, 0.5, 0.2681], ["In", 0.75, 0.75, 0.2681], ["Sb", 0.125, 0.375, 0.2234], ["Sb", 0.375, 0.125, 0.2234], ["Sb", 0.125, 0.875, 0.2234], ["Sb", 0.375, 0.625, 0.2234], ["Sb", 0.625, 0.375, 0.2234], ["Sb", 0.875, 0.125, 0.2234], ["Sb", 0.625, 0.875, 0.2234], ["Sb", 0.875, 0.625, 0.2234], ["In", 0.0, 0.25, 0.1787], ["In", 0.25, 0.0, 0.1787], ["In", 0.0, 0.75, 0.1787], ["In", 0.25, 0.5, 0.1787], ["In", 0.5, 0.25, 0.1787], ["In", 0.75, 0.0, 0.1787], ["In", 0.5, 0.75, 0.1787], ["In", 0.75, 0.5, 0.1787], ["Sb", 0.125, 0.125, 0.134], ["Sb", 0.375, 0.375, 0.134], ["Sb", 0.125, 0.625, 0.134], ["Sb", 0.375, 0.875, 0.134], ["Sb", 0.625, 0.125, 0.134], ["Sb", 0.875, 0.375, 0.134], ["Sb", 0.625, 0.625, 0.134], ["Sb", 0.875, 0.875, 0.134], ["In", 0.0038, 0.997, 0.0874], ["In", 0.255, 0.2452, 0.0902], ["In", 0.9995, 0.5002, 0.0925], ["In", 0.2551, 0.7472, 0.0884], ["In", 0.5086, 0.9943, 0.0883], ["In", 0.7563, 0.241, 0.0888], ["In", 0.5066, 0.4974, 0.0867], ["In", 0.7565, 0.7447, 0.0874], ["Sb", 0.1292, 0.3798, 0.0523], ["Sb", 0.3916, 0.1321, 0.0482], ["Sb", 0.1324, 0.8673, 0.0427], ["Sb", 0.3776, 0.6232, 0.0404], ["Sb", 0.6367, 0.3692, 0.0438], ["Sb", 0.8652, 0.1062, 0.0426], ["Sb", 0.6286, 0.8652, 0.0386], ["Sb", 0.8878, 0.619, 0.0454], ["In", 0.998, 0.2508, 0.0131], ["In", 0.2929, 0.9785, 0.0098], ["In", 0.066, 0.6824, 0.0039], ["In", 0.2188, 0.5165, 0.0016], ["In", 0.4934, 0.2684, 0.998], ["In", 0.7365, 0.9837, 0.9866], ["In", 0.4772, 0.7659, 0.9926], ["In", 0.7943, 0.4621, 0.0022], ["O", 0.1086, 0.2295, 0.671], ["N", 0.5559, 0.8487, 0.6189], ["Si", 0.2061, 0.9806, 0.747], ["Si", 0.9646, 0.3872, 0.938], ["O", 0.199, 0.5574, 0.8728], ["O", 0.3016, 0.2719, 0.6777], ["N", 0.5754, 0.6242, 0.8099], ["O", 0.3902, 0.5234, 0.6295], ["N", 0.7772, 0.1601, 0.7146], ["Si", 0.6177, 0.9685, 0.6144], ["N", 0.628, 0.4176, 0.8825], ["N", 0.7375, 0.8501, 0.7624], ["Ga", 0.8207, 0.89, 0.8902], ["O", 0.4638, 0.7285, 0.5399], ["Ga", 0.9043, 0.605, 0.9371], ["Si", 0.8716, 0.0802, 0.7277], ["N", 0.1859, 0.4677, 0.6559], ["N", 0.5513, 0.967, 0.9053], ["Ga", 0.8102, 0.8876, 0.6688], ["O", 0.5098, 0.7642, 0.8599], ["Ga", 0.411, 0.0237, 0.6755], ["Si", 0.1898, 0.166, 0.9547], ["Si", 0.0532, 0.8179, 0.782], ["O", 0.9311, 0.1298, 0.9301], ["Si", 0.2819, 0.5543, 0.6488], ["Si", 0.85, 0.9193, 0.7574], ["N", 0.7692, 0.5938, 0.8452], ["O", 0.8498, 0.6848, 0.9018], ["Ga", 0.4197, 0.3347, 0.5869], ["N", 0.568, 0.6886, 0.4693], ["O", 0.318, 0.4296, 0.7339], ["Ga", 0.0086, 0.2712, 0.7494], ["N", 0.8017, 0.5093, 0.6305], ["N", 0.0814, 0.0592, 0.6372], ["Ga", 0.6991, 0.104, 0.6797], ["O", 0.9707, 0.2224, 0.869], ["Ga", 0.5623, 0.4914, 0.5341], ["N", 0.4266, 0.1389, 0.8693], ["Si", 0.8912, 0.3195, 0.8664], ["O", 0.6686, 0.391, 0.5335], ["Si", 0.4934, 0.7227, 0.8158], ["O", 0.3372, 0.1569, 0.5689], ["N", 0.8529, 0.9581, 0.7109], ["N", 0.1534, 0.8363, 0.6352], ["O", 0.9807, 0.1386, 0.7182], ["O", 0.8546, 0.6985, 0.7185], ["O", 0.6349, 0.2602, 0.5902], ["O", 0.0592, 0.8282, 0.8259], ["Si", 0.1787, 0.1797, 0.7942], ["N", 0.4116, 0.3615, 0.9142], ["O", 0.763, 0.6428, 0.7762], ["N", 0.5028, 0.421, 0.7713], ["Ga", 0.6366, 0.9007, 0.7936], ["Si", 0.4215, 0.2568, 0.675], ["O", 0.7561, 0.364, 0.693], ["O", 0.478, 0.3376, 0.7023], ["O", 0.4013, 0.4796, 0.845], ["Si", 0.9706, 0.5988, 0.5654], ["Si", 0.6459, 0.1997, 0.9362], ["N", 0.4605, 0.2647, 0.6291], ["Si", 0.5646, 0.7182, 0.5143], ["Si", 0.2421, 0.2359, 0.5665], ["O", 0.9793, 0.6004, 0.8049], ["Ga", 0.4676, 0.5245, 0.805], ["O", 0.76, 0.7484, 0.6499], ["N", 0.7304, 0.1056, 0.9493], ["Ga", 0.8541, 0.637, 0.6407], ["Si", 0.46, 0.8116, 0.6533], ["Ga", 0.0895, 0.7894, 0.555], ["O", 0.8084, 0.0293, 0.8828], ["O", 0.5498, 0.1982, 0.477], ["O", 0.2058, 0.0987, 0.7597], ["Si", 0.4417, 0.4261, 0.7304], ["O", 0.7402, 0.1508, 0.4591], ["N", 0.3009, 0.9352, 0.9118], ["Si", 0.8167, 0.7407, 0.7597], ["O", 0.9291, 0.6847, 0.5953], ["Ga", 0.4842, 0.4522, 0.8859], ["O", 0.3182, 0.9339, 0.8382], ["O", 0.9981, 0.0151, 0.8436], ["Si", 0.0722, 0.5971, 0.7762], ["Si", 0.1834, 0.9862, 0.9255], ["N", 0.2387, 0.4637, 0.9489], ["N", 0.3653, 0.788, 0.6206], ["N", 0.3223, 0.025, 0.6369], ["O", 0.0144, 0.5117, 0.5947], ["O", 0.941, 0.4114, 0.8435], ["Ga", 0.0328, 0.7951, 0.6566], ["Ga", 0.3218, 0.0703, 0.8501], ["O", 0.8787, 0.3133, 0.747], ["N", 0.3893, 0.9007, 0.4809], ["Si", 0.7456, 0.683, 0.8788], ["O", 0.2064, 0.1218, 0.8313], ["Ga", 0.9148, 0.2116, 0.5747], ["O", 0.6738, 0.3003, 0.7543], ["N", 0.8632, 0.5396, 0.5476], ["N", 0.8642, 0.3319, 0.5614], ["Ga", 0.1472, 0.0926, 0.5086], ["O", 0.1562, 0.5123, 0.7833], ["O", 0.6247, 0.0188, 0.4967], ["Si", 0.0235, 0.1835, 0.9078], ["O", 0.6475, 0.2031, 0.654], ["Si", 0.6562, 0.3029, 0.8615], ["Ga", 0.5571, 0.0771, 0.8681], ["O", 0.1619, 0.2095, 0.5347], ["Si", 0.9377, 0.9878, 0.5332], ["N", 0.537, 0.0701, 0.6112], ["O", 0.048, 0.6626, 0.5402], ["Si", 0.5681, 0.1963, 0.6208], ["N", 0.8755, 0.04, 0.7725], ["O", 0.8276, 0.9523, 0.52], ["O", 0.1157, 0.7141, 0.774], ["Si", 0.5203, 0.6938, 0.8994], ["Ga", 0.9758, 0.8598, 0.9422], ["O", 0.7523, 0.75, 0.5754], ["N", 0.9237, 0.8166, 0.7712], ["O", 0.2448, 0.0526, 0.9621], ["Si", 0.7711, 0.2896, 0.7273], ["O", 0.6372, 0.6533, 0.9003], ["Ga", 0.0787, 0.5482, 0.6396], ["N", 0.8623, 0.3883, 0.4718], ["O", 0.5012, 0.267, 0.5398], ["Si", 0.0397, 0.9085, 0.8577], ["N", 0.8485, 0.9334, 0.9444], ["Si", 0.8301, 0.0588, 0.925], ["O", 0.4786, 0.4742, 0.4974], ["O", 0.9269, 0.0712, 0.5703], ["O", 0.3787, 0.3751, 0.9895], ["Si", 0.977, 0.6762, 0.7095], ["O", 0.2875, 0.7511, 0.8724], ["O", 0.2371, 0.9922, 0.5221], ["O", 0.1767, 0.9964, 0.7017], ["O", 0.6308, 0.6179, 0.5349], ["O", 0.9261, 0.3647, 0.98], ["N", 0.049, 0.2007, 0.7907], ["Ga", 0.8348, 0.4098, 0.5198], ["Ga", 0.873, 0.8155, 0.5881], ["O", 0.1491, 0.9186, 0.8789], ["O", 0.2188, 0.776, 0.5693], ["O", 0.1573, 0.1271, 0.4594], ["O", 0.1101, 0.919, 0.7649], ["O", 0.297, 0.3474, 0.5663], ["O", 0.8697, 0.3605, 0.9086], ["Si", 0.6281, 0.2792, 0.5472], ["Si", 0.087, 0.192, 0.6291], ["O", 0.9736, 0.7249, 0.959], ["N", 0.0159, 0.0349, 0.5024], ["O", 0.1217, 0.1858, 0.9897], ["Si", 0.3577, 0.9794, 0.5165], ["Ga", 0.1491, 0.5112, 0.9142], ["N", 0.0114, 0.5064, 0.9293], ["O", 0.691, 0.3114, 0.9497], ["Si", 0.6956, 0.5818, 0.807], ["O", 0.1758, 0.2321, 0.604], ["O", 0.6902, 0.1884, 0.5275], ["O", 0.5772, 0.4611, 0.6478], ["Ga", 0.971, 0.0924, 0.8052], ["Si", 0.6169, 0.3694, 0.7847], ["O", 0.4762, 0.5353, 0.7118], ["O", 0.4433, 0.598, 0.8963], ["O", 0.8169, 0.7077, 0.4951], ["O", 0.5039, 0.4553, 0.5799], ["Ga", 0.7072, 0.4404, 0.6583], ["Si", 0.2731, 0.8705, 0.8724], ["O", 0.1157, 0.3482, 0.7295], ["O", 0.047, 0.2956, 0.9277], ["O", 0.3542, 0.2679, 0.4863], ["O", 0.4065, 0.945, 0.5579], ["Ga", 0.6089, 0.8851, 0.8697], ["O", 0.4597, 0.144, 0.6903], ["O", 0.3141, 0.9277, 0.7513], ["Ga", 0.0867, 0.0984, 0.6908], ["Si", 0.4215, 0.6415, 0.703], ["O", 0.021, 0.5863, 0.7347], ["O", 0.4918, 0.7034, 0.6727], ["Ga", 0.3945, 0.0552, 0.5953], ["O", 0.5091, 0.8198, 0.7868], ["Ga", 0.2006, 0.9671, 0.6461], ["N", 0.4522, 0.8944, 0.6901], ["Ga", 0.4529, 0.2252, 0.9085], ["Ga", 0.896, 0.5374, 0.8353], ["Ga", 0.6938, 0.937, 0.5312], ["N", 0.7289, 0.8078, 0.8664], ["O", 0.2116, 0.6369, 0.6229], ["N", 0.9161, 0.8788, 0.6336], ["Si", 0.6547, 0.1378, 0.4886], ["N", 0.6054, 0.9815, 0.8311], ["O", 0.963, 0.8619, 0.8886], ["Si", 0.2402, 0.7606, 0.6133], ["N", 0.1326, 0.1137, 0.9154], ["O", 0.6963, 0.463, 0.7943], ["O", 0.0351, 0.7856, 0.7065], ["O", 0.4027, 0.7097, 0.7382], ["Ga", 0.7708, 0.6514, 0.536], ["O", 0.3862, 0.658, 0.8149], ["O", 0.1022, 0.9163, 0.9486], ["N", 0.9882, 0.889, 0.5628], ["Ga", 0.8676, 0.4434, 0.5929], ["O", 0.2408, 0.2842, 0.7893], ["O", 0.5679, 0.63, 0.6076], ["O", 0.6319, 0.82, 0.5195], ["O", 0.7795, 0.2905, 0.8517], ["Ga", 0.4352, 0.9278, 0.9297], ["O", 0.6967, 0.9603, 0.5808], ["O", 0.412, 0.9071, 0.9804], ["Ga", 0.7168, 0.4295, 0.923], ["Ga", 0.4185, 0.8451, 0.7391], ["Ga", 0.9913, 0.9827, 0.6081], ["Si", 0.3265, 0.3686, 0.9488], ["N", 0.9865, 0.6439, 0.6627], ["Si", 0.4467, 0.2071, 0.5029], ["Ga", 0.2129, 0.3989, 0.7648], ["Ga", 0.321, 0.6128, 0.8614], ["O", 0.4909, 0.7672, 0.9337], ["Ga", 0.4402, 0.8148, 0.5774], ["N", 0.7869, 0.525, 0.9512], ["O", 0.695, 0.9811, 0.653], ["Si", 0.5131, 0.525, 0.6185], ["O", 0.6003, 0.3014, 0.8214], ["O", 0.3106, 0.6212, 0.6841], ["O", 0.4203, 0.0862, 0.5085], ["N", 0.6218, 0.2011, 0.8884], ["O", 0.9749, 0.2297, 0.6181], ["Ga", 0.1908, 0.3491, 0.6855], ["O", 0.2747, 0.2511, 0.9463], ["N", 0.5233, 0.1822, 0.9523], ["Ga", 0.6541, 0.737, 0.6139]]}, "structure_after_r2scan": {"lattice_angstrom": [[13.113, 0.0, 0.0], [0.0, 13.113, 0.0], [0.0, 0.0, 36.686]], "sites_fractional": [["In", 0.0072, 0.0397, 0.4445], ["In", 0.2484, 0.2259, 0.4415], ["In", 0.9484, 0.4686, 0.4409], ["In", 0.2862, 0.8054, 0.4452], ["In", 0.4938, 0.9627, 0.4519], ["In", 0.7678, 0.2813, 0.4364], ["In", 0.4985, 0.54, 0.4489], ["In", 0.7069, 0.7239, 0.4528], ["Sb", 0.1282, 0.3808, 0.4072], ["Sb", 0.3887, 0.1097, 0.4016], ["Sb", 0.1158, 0.882, 0.4058], ["Sb", 0.3639, 0.6404, 0.4022], ["Sb", 0.6102, 0.3924, 0.4034], ["Sb", 0.8835, 0.1427, 0.3953], ["Sb", 0.6358, 0.8755, 0.4039], ["Sb", 0.86, 0.6311, 0.4034], ["In", 0.0159, 0.2635, 0.3553], ["In", 0.249, 0.9988, 0.3582], ["In", 0.9991, 0.7479, 0.359], ["In", 0.2482, 0.5031, 0.3581], ["In", 0.501, 0.2509, 0.3586], ["In", 0.7537, 0.0052, 0.3576], ["In", 0.5044, 0.7548, 0.3583], ["In", 0.7465, 0.4985, 0.3571], ["Sb", 0.125, 0.125, 0.3128], ["Sb", 0.375, 0.375, 0.3128], ["Sb", 0.125, 0.625, 0.3128], ["Sb", 0.375, 0.875, 0.3128], ["Sb", 0.625, 0.125, 0.3128], ["Sb", 0.875, 0.375, 0.3128], ["Sb", 0.625, 0.625, 0.3128], ["Sb", 0.875, 0.875, 0.3128], ["In", 0.0, 0.0, 0.2681], ["In", 0.25, 0.25, 0.2681], ["In", 0.0, 0.5, 0.2681], ["In", 0.25, 0.75, 0.2681], ["In", 0.5, 0.0, 0.2681], ["In", 0.75, 0.25, 0.2681], ["In", 0.5, 0.5, 0.2681], ["In", 0.75, 0.75, 0.2681], ["Sb", 0.125, 0.375, 0.2234], ["Sb", 0.375, 0.125, 0.2234], ["Sb", 0.125, 0.875, 0.2234], ["Sb", 0.375, 0.625, 0.2234], ["Sb", 0.625, 0.375, 0.2234], ["Sb", 0.875, 0.125, 0.2234], ["Sb", 0.625, 0.875, 0.2234], ["Sb", 0.875, 0.625, 0.2234], ["In", 0.0, 0.25, 0.1787], ["In", 0.25, 0.0, 0.1787], ["In", 0.0, 0.75, 0.1787], ["In", 0.25, 0.5, 0.1787], ["In", 0.5, 0.25, 0.1787], ["In", 0.75, 0.0, 0.1787], ["In", 0.5, 0.75, 0.1787], ["In", 0.75, 0.5, 0.1787], ["Sb", 0.125, 0.125, 0.134], ["Sb", 0.375, 0.375, 0.134], ["Sb", 0.125, 0.625, 0.134], ["Sb", 0.375, 0.875, 0.134], ["Sb", 0.625, 0.125, 0.134], ["Sb", 0.875, 0.375, 0.134], ["Sb", 0.625, 0.625, 0.134], ["Sb", 0.875, 0.875, 0.134], ["In", 0.9977, 0.0021, 0.088], ["In", 0.2475, 0.2507, 0.0909], ["In", 0.9945, 0.5067, 0.092], ["In", 0.2523, 0.7472, 0.0887], ["In", 0.5068, 0.9951, 0.0882], ["In", 0.7547, 0.2413, 0.089], ["In", 0.5033, 0.5013, 0.0869], ["In", 0.7535, 0.7464, 0.087], ["Sb", 0.1177, 0.3783, 0.051], ["Sb", 0.3777, 0.1272, 0.0491], ["Sb", 0.129, 0.8717, 0.0429], ["Sb", 0.3763, 0.6277, 0.0393], ["Sb", 0.6218, 0.3595, 0.0446], ["Sb", 0.8593, 0.1058, 0.0413], ["Sb", 0.6242, 0.8673, 0.0374], ["Sb", 0.8558, 0.596, 0.0437], ["In", 0.9898, 0.2488, 0.0102], ["In", 0.2864, 0.9796, 0.0059], ["In", 0.9978, 0.7245, 0.0124], ["In", 0.2527, 0.48, 0.0045], ["In", 0.4775, 0.2562, 0.9985], ["In", 0.7268, 0.9891, 0.9854], ["In", 0.4761, 0.7694, 0.9899], ["In", 0.7629, 0.4216, 0.9919], ["O", 0.0885, 0.2199, 0.671], ["N", 0.535, 0.8392, 0.6176], ["Si", 0.1856, 0.9723, 0.7447], ["Si", 0.9533, 0.3837, 0.9349], ["O", 0.1851, 0.5543, 0.8736], ["O", 0.2818, 0.2576, 0.6766], ["N", 0.5565, 0.6205, 0.8064], ["O", 0.37, 0.5151, 0.6286], ["N", 0.7518, 0.149, 0.7142], ["Si", 0.5979, 0.9585, 0.6133], ["N", 0.6124, 0.4172, 0.8776], ["N", 0.7197, 0.8397, 0.7621], ["Ga", 0.8052, 0.8933, 0.8883], ["O", 0.4458, 0.7204, 0.5382], ["Ga", 0.8884, 0.5992, 0.9362], ["Si", 0.8482, 0.0706, 0.7266], ["N", 0.1672, 0.4586, 0.6551], ["N", 0.5434, 0.9626, 0.9043], ["Ga", 0.7887, 0.877, 0.6681], ["O", 0.497, 0.76, 0.8577], ["Ga", 0.3907, 0.0133, 0.6749], ["Si", 0.1786, 0.1637, 0.9512], ["Si", 0.0352, 0.8106, 0.7806], ["O", 0.9211, 0.1303, 0.9276], ["Si", 0.2613, 0.5464, 0.6475], ["Si", 0.8314, 0.9097, 0.7567], ["N", 0.7511, 0.5909, 0.8422], ["O", 0.8413, 0.6717, 0.8978], ["Ga", 0.4014, 0.3246, 0.5851], ["N", 0.5549, 0.6809, 0.468], ["O", 0.2941, 0.4157, 0.7301], ["Ga", 0.9878, 0.2621, 0.7474], ["N", 0.7811, 0.4996, 0.6298], ["N", 0.0613, 0.0504, 0.6362], ["Ga", 0.6734, 0.0933, 0.6793], ["O", 0.9572, 0.2208, 0.8659], ["Ga", 0.5423, 0.4839, 0.533], ["N", 0.4124, 0.1331, 0.8682], ["Si", 0.8767, 0.3173, 0.8633], ["O", 0.6484, 0.3844, 0.5327], ["Si", 0.4757, 0.7189, 0.8138], ["O", 0.319, 0.1455, 0.5668], ["N", 0.83, 0.9483, 0.71], ["N", 0.132, 0.8275, 0.6326], ["O", 0.9565, 0.129, 0.7161], ["O", 0.8371, 0.6912, 0.7166], ["O", 0.6166, 0.2512, 0.5889], ["O", 0.0427, 0.8213, 0.8245], ["Si", 0.16, 0.1712, 0.7915], ["N", 0.4025, 0.3595, 0.9116], ["O", 0.7463, 0.6303, 0.7728], ["N", 0.479, 0.4131, 0.7695], ["Ga", 0.6182, 0.8965, 0.7915], ["Si", 0.4022, 0.2457, 0.6733], ["O", 0.7388, 0.352, 0.6909], ["O", 0.4574, 0.3276, 0.7004], ["O", 0.383, 0.4778, 0.8427], ["Si", 0.9504, 0.5906, 0.565], ["Si", 0.6344, 0.2031, 0.935], ["N", 0.4411, 0.2543, 0.6274], ["Si", 0.5475, 0.7107, 0.513], ["Si", 0.2238, 0.2248, 0.5669], ["O", 0.9657, 0.5979, 0.8034], ["Ga", 0.4479, 0.5216, 0.8021], ["O", 0.7387, 0.7386, 0.6495], ["N", 0.7219, 0.1126, 0.9485], ["Ga", 0.8331, 0.6274, 0.6404], ["Si", 0.439, 0.8019, 0.6521], ["Ga", 0.0685, 0.7812, 0.5546], ["O", 0.7936, 0.0319, 0.8813], ["O", 0.5296, 0.1919, 0.4764], ["O", 0.185, 0.0918, 0.7562], ["Si", 0.419, 0.4157, 0.7283], ["O", 0.7182, 0.1422, 0.4566], ["N", 0.287, 0.9296, 0.9103], ["Si", 0.7986, 0.7311, 0.758], ["O", 0.9085, 0.6765, 0.5948], ["Ga", 0.4692, 0.4514, 0.8825], ["O", 0.3058, 0.9296, 0.8366], ["O", 0.9836, 0.0097, 0.8418], ["Si", 0.0576, 0.5927, 0.7745], ["Si", 0.1704, 0.9835, 0.923], ["N", 0.2297, 0.4611, 0.9487], ["N", 0.3452, 0.7775, 0.6191], ["N", 0.3034, 0.0134, 0.6359], ["O", 0.9947, 0.5031, 0.594], ["O", 0.9226, 0.4093, 0.8395], ["Ga", 0.0118, 0.7859, 0.6545], ["Ga", 0.3082, 0.067, 0.8477], ["O", 0.8561, 0.3001, 0.7462], ["N", 0.3743, 0.8911, 0.4804], ["Si", 0.7344, 0.6799, 0.8762], ["O", 0.1915, 0.112, 0.8278], ["Ga", 0.903, 0.2052, 0.5722], ["O", 0.6499, 0.2945, 0.7517], ["N", 0.8431, 0.5309, 0.5476], ["N", 0.8429, 0.3229, 0.5608], ["Ga", 0.1289, 0.0843, 0.5088], ["O", 0.1428, 0.5088, 0.7814], ["O", 0.6058, 0.0129, 0.4962], ["Si", 0.0123, 0.1823, 0.9043], ["O", 0.6299, 0.1927, 0.6519], ["Si", 0.6407, 0.2997, 0.8588], ["Ga", 0.5433, 0.0719, 0.8672], ["O", 0.1355, 0.1968, 0.538], ["Si", 0.9191, 0.9794, 0.5322], ["N", 0.5179, 0.0603, 0.6095], ["O", 0.0272, 0.6545, 0.5398], ["Si", 0.5491, 0.1864, 0.6192], ["N", 0.8557, 0.0306, 0.7714], ["O", 0.8083, 0.9466, 0.5189], ["O", 0.1012, 0.7096, 0.7718], ["Si", 0.5087, 0.6898, 0.8972], ["Ga", 0.9614, 0.8621, 0.9392], ["O", 0.7315, 0.7403, 0.5753], ["N", 0.9057, 0.8071, 0.77], ["O", 0.2321, 0.0505, 0.9593], ["Si", 0.7488, 0.2791, 0.726], ["O", 0.626, 0.6501, 0.898], ["Ga", 0.0592, 0.5387, 0.6388], ["N", 0.8495, 0.3807, 0.4716], ["O", 0.4825, 0.2577, 0.5394], ["Si", 0.0256, 0.9033, 0.8559], ["N", 0.8355, 0.9369, 0.9427], ["Si", 0.8182, 0.0621, 0.9233], ["O", 0.4597, 0.4685, 0.4959], ["O", 0.9096, 0.0642, 0.569], ["O", 0.3652, 0.3681, 0.987], ["Si", 0.9593, 0.6687, 0.7079], ["O", 0.2728, 0.747, 0.871], ["O", 0.2195, 0.9832, 0.521], ["O", 0.1546, 0.9852, 0.6997], ["O", 0.6118, 0.6098, 0.5339], ["O", 0.9106, 0.3537, 0.976], ["N", 0.0304, 0.1917, 0.7883], ["Ga", 0.8191, 0.4023, 0.5191], ["Ga", 0.852, 0.8071, 0.5875], ["O", 0.1352, 0.9141, 0.8769], ["O", 0.1989, 0.7658, 0.5675], ["O", 0.1409, 0.1231, 0.4601], ["O", 0.0895, 0.913, 0.7634], ["O", 0.2774, 0.3366, 0.5655], ["O", 0.859, 0.3609, 0.9053], ["Si", 0.6102, 0.272, 0.5461], ["Si", 0.0722, 0.1831, 0.6287], ["O", 0.9529, 0.7282, 0.9583], ["N", 0.9989, 0.0251, 0.5016], ["O", 0.1136, 0.1859, 0.9868], ["Si", 0.3401, 0.9696, 0.5155], ["Ga", 0.1369, 0.5111, 0.9157], ["N", 0.9988, 0.5042, 0.9301], ["O", 0.6806, 0.319, 0.9469], ["Si", 0.6762, 0.5756, 0.8045], ["O", 0.1684, 0.219, 0.6065], ["O", 0.6729, 0.1835, 0.5256], ["O", 0.5569, 0.4509, 0.6463], ["Ga", 0.9517, 0.085, 0.8034], ["Si", 0.5943, 0.3626, 0.7826], ["O", 0.4518, 0.5252, 0.7098], ["O", 0.431, 0.5948, 0.8941], ["O", 0.8016, 0.7006, 0.496], ["O", 0.4827, 0.4469, 0.5786], ["Ga", 0.6865, 0.4293, 0.6571], ["Si", 0.2594, 0.8665, 0.8706], ["O", 0.0932, 0.3423, 0.7282], ["O", 0.0374, 0.2946, 0.9241], ["O", 0.3327, 0.2578, 0.4878], ["O", 0.3873, 0.9354, 0.5569], ["Ga", 0.595, 0.8801, 0.8674], ["O", 0.4432, 0.1335, 0.6882], ["O", 0.2939, 0.9199, 0.7485], ["Ga", 0.0646, 0.0884, 0.6898], ["Si", 0.4, 0.633, 0.7015], ["O", 0.0047, 0.5803, 0.7334], ["O", 0.4717, 0.6936, 0.6714], ["Ga", 0.3754, 0.0453, 0.5943], ["O", 0.4895, 0.8159, 0.7846], ["Ga", 0.1803, 0.9577, 0.6449], ["N", 0.4325, 0.8842, 0.6889], ["Ga", 0.4454, 0.2236, 0.9058], ["Ga", 0.8792, 0.5373, 0.8332], ["Ga", 0.6751, 0.9301, 0.5302], ["N", 0.7181, 0.8057, 0.8654], ["O", 0.1907, 0.628, 0.6215], ["N", 0.8952, 0.8705, 0.6327], ["Si", 0.6354, 0.1315, 0.4872], ["N", 0.591, 0.978, 0.8291], ["O", 0.9476, 0.8595, 0.8869], ["Si", 0.22, 0.7514, 0.6115], ["N", 0.121, 0.1117, 0.9122], ["O", 0.6723, 0.4564, 0.7924], ["O", 0.0165, 0.7783, 0.7043], ["O", 0.3833, 0.7003, 0.737], ["Ga", 0.7513, 0.6427, 0.536], ["O", 0.3678, 0.6562, 0.8133], ["O", 0.0877, 0.9161, 0.9466], ["N", 0.9663, 0.8804, 0.5621], ["Ga", 0.8466, 0.4347, 0.5921], ["O", 0.2216, 0.2762, 0.787], ["O", 0.548, 0.6201, 0.6065], ["O", 0.6145, 0.8127, 0.5183], ["O", 0.7641, 0.2858, 0.85], ["Ga", 0.4231, 0.9261, 0.9265], ["O", 0.6788, 0.9494, 0.5802], ["O", 0.4041, 0.9069, 0.9779], ["Ga", 0.6997, 0.4385, 0.9167], ["Ga", 0.3996, 0.8359, 0.7381], ["Ga", 0.9707, 0.9743, 0.6073], ["Si", 0.3149, 0.3639, 0.9444], ["N", 0.9667, 0.6347, 0.6614], ["Si", 0.4276, 0.1975, 0.5027], ["Ga", 0.1912, 0.3913, 0.7634], ["Ga", 0.3053, 0.6095, 0.8599], ["O", 0.4802, 0.7629, 0.9316], ["Ga", 0.4213, 0.8051, 0.5761], ["N", 0.7676, 0.5241, 0.9492], ["O", 0.6731, 0.9707, 0.6521], ["Si", 0.4924, 0.5156, 0.6173], ["O", 0.5826, 0.2935, 0.8194], ["O", 0.289, 0.616, 0.6824], ["O", 0.4037, 0.0757, 0.5071], ["N", 0.6052, 0.2018, 0.8875], ["O", 0.9646, 0.2257, 0.615], ["Ga", 0.1758, 0.3411, 0.6855], ["O", 0.2652, 0.2469, 0.9429], ["N", 0.5134, 0.1834, 0.9513], ["Ga", 0.6331, 0.7276, 0.6133]]}, "definitions": "The barrier for holes is the channel's valence edge less the insulator's, and that for electrons is the insulator's conduction edge less the channel's. By our own rule, the glass's valence edge passes over one filled level for every 20 anions, which in oxides usually puts it 0.2 to 0.7 eV under the highest, and with nitrogen can put it further. Its conduction edge passes over up to as many empty levels that are spread over fewer than ten atoms.", "notes_on_the_results": {"caveats": ["The channel has next to no gap in this calculation, and any that the real one has would lower the barrier for electrons."]}, "run_times": ["r²SCAN and HSE06 on the channel's crystal in our DFT code (8 atoms): 59 s on 16 vCPUs (AMD EPYC).", "melt, quench and vibrations of the glass with PET-MAD, 6 runs (126 atoms): 2,041 to 3,072 s each on 4 vCPUs (AMD EPYC).", "r²SCAN relaxation of the glass in our DFT code, 6 runs (126 atoms): 145 to 223 s each on 16 vCPUs (AMD EPYC).", "levels of the glass in our DFT code, once with HSE06 and twice with dielectric-dependent PBE0, 6 runs (126 atoms): 369 to 1,123 s each on 16 vCPUs (AMD EPYC, Intel Xeon).", "melt and quench of the insulator on the channel with PET-MAD, 10 runs (315 atoms): 824 to 2,307 s each on 16 vCPUs (AMD EPYC, Intel Xeon).", "r²SCAN relaxation of the stack in our DFT code, 10 runs (315 atoms): 440 to 1,023 s each on 16 vCPUs (AMD EPYC, Intel Xeon)."]}